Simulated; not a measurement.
{"material": "amorphous Bi₄₄Te₅₆ oxide", "nominal_atomic_percent": {"Bi": 15.83, "O": 64.03, "Te": 20.14}, "how_its_cells_were_made": "The learned potential PET-MAD-S 1.6 cooled 6 melts of about 101 atoms (starting temperature 3200 to 4200 K) at 71 to 92 K/ps, with its pressure corrected to DFT's, to 45% of their starting temperature, and then to 300 K in a few ps. VASP, in r²SCAN+rVV10 without spin, then relaxed each glass's atoms and volume at 0 K. Springs kept the hot anions from pairing. So fast a quench leaves more disorder than a real glass has, and the composition may really crystallise or unmix.", "cell": "Number 5 of 6. One cell's values scatter about the glass's.", "atoms_in_the_cell": {"Bi": 16, "O": 64, "Te": 20}, "structure": {"method": "A learned potential's quench, last relaxed in r²SCAN+rVV10 by our DFT code.", "cubic_cell_side_angstrom": 11.793, "positions_angstrom": {"Bi": [[11.01, 5.55, 2.28], [9.09, 4.77, 10.89], [6.46, 0.13, 3.58], [3.63, 0.3, 9.97], [4.99, 8.25, 5.24], [0.18, 8.3, 0.26], [11.24, 11.57, 6.23], [6.05, 11.62, 7.34], [0.15, 3.03, 8.18], [8.46, 7.97, 2.37], [9.02, 5.75, 5.4], [3.97, 5.69, 10.45], [9.72, 11.48, 0.92], [3.18, 11.7, 4.44], [9.05, 1.48, 9.43], [6.25, 2.31, 0.18]], "O": [[3.36, 7.72, 9.77], [1.96, 4.08, 1.17], [5.83, 6.31, 9.56], [1.65, 3.74, 10.09], [10.43, 9.78, 11.19], [1.22, 7.09, 1.99], [7.68, 10.14, 4.16], [7.97, 2.89, 10.98], [3.08, 9.55, 5.57], [9.78, 3.78, 1.31], [0.74, 6.72, 7.2], [8.97, 5.75, 3.22], [10.45, 3.28, 9.74], [11.5, 8.65, 8.87], [1.41, 11.2, 7.24], [4.5, 6.77, 0.39], [2.91, 0.87, 0.32], [10.25, 7.31, 1.23], [3.9, 1.43, 7.88], [11.58, 5.19, 11.66], [8.07, 0.3, 6.51], [2.49, 10.77, 2.42], [8.33, 9.88, 1.14], [11.16, 6.23, 4.8], [1.7, 10.22, 11.54], [3.21, 3.93, 3.73], [4.39, 1.35, 3.26], [7.88, 7.62, 5.1], [11.79, 11.13, 4.04], [0.27, 9.26, 5.9], [4.35, 3.71, 6.39], [6.96, 3.71, 1.98], [4.76, 10.32, 3.48], [5.42, 10.97, 10.31], [9.68, 7.27, 7.09], [5.93, 8.15, 2.22], [7.18, 2.14, 4.64], [11.6, 9.76, 1.78], [1.78, 1.74, 2.85], [6.51, 2.14, 7.6], [0.7, 1.48, 5.47], [3.45, 8.18, 3.25], [8.02, 4.64, 8.81], [11.71, 3.78, 4.1], [7.89, 0.05, 11.32], [7.47, 6.37, 0.65], [10.56, 0.56, 10.69], [4.45, 7.61, 7.24], [5.47, 4.41, 0.01], [9.86, 1.48, 4.88], [10.09, 8.84, 3.92], [6.81, 4.98, 5.96], [1.88, 6.64, 4.63], [5.26, 0.02, 5.44], [6.76, 9.49, 6.7], [9.47, 10.8, 8.7], [5.83, 10.79, 1.18], [8.68, 7.05, 9.74], [4.59, 6.12, 4.69], [10.6, 1.47, 7.75], [8.34, 1.4, 1.95], [11.02, 4.56, 7.0], [5.02, 2.02, 10.13], [3.76, 10.13, 8.27]], "Te": [[11.05, 10.63, 9.62], [4.74, 8.59, 8.84], [0.13, 9.25, 3.74], [11.72, 1.95, 3.82], [7.44, 6.39, 8.5], [3.34, 2.75, 2.3], [4.47, 9.3, 1.87], [1.5, 11.57, 1.02], [8.44, 2.1, 6.03], [4.93, 2.97, 8.21], [6.88, 10.24, 11.47], [5.35, 4.38, 4.93], [8.6, 3.14, 2.67], [5.87, 5.78, 1.37], [0.68, 3.52, 11.66], [8.41, 9.35, 5.71], [1.85, 9.35, 7.03], [2.72, 6.42, 2.98], [10.96, 6.9, 8.39], [0.71, 5.34, 5.77]]}}, "density": {"method": "The volume that VASP's r²SCAN+rVV10 gave after the learned potential's quench.", "known_error": "It was 4% from the measured density (root mean square) in 45 oxide glasses and dense films.", "g_per_cm3": 7.01}, "thermal_conductivity": {"method": "Calculated by the harmonic theory of Allen and Feldman, in r²SCAN+rVV10 without spin, by our plane-wave PAW DFT code. That relaxed the cell's atoms again at its volume, to 0.003 eV/Å, and found its force constants by perturbation theory, at 500 eV and Γ. They were interpolated to 4×4×4 wavevectors, with the long-ranged forces of the Born charges. A mode's diffusivity sums its couplings to the others by the heat flux, and we gave that sum's delta function a Gaussian's standard deviation of 0.8 meV, which is four spacings of the lower half of the modes. The modes have Bose–Einstein statistics, and the structure is frozen at every temperature. Anharmonicity, the long free paths of sound waves, any electrons' heat and a film's interfaces are left out.", "known_error": "It usually reads low, and it failed its check on films. For about 55 bulk oxide glasses at room temperature, it gave a median 0.8 of the measured value, and 0.65 to 1.1 for eight in ten. About a quarter of those were measured as diffusivities, which we multiplied by our own heat capacities. For 19 oxide and nitride films the median was 0.8 too, but that range was 0.5 to 1.6, and it predicted the changes between one laboratory's films no better than assuming none. In–Zn and In–Ga–Zn oxides read 0.45 to 0.75, and no oxide of Hf or Zr could be checked. Other temperatures are nearly unchecked, and the cold values can be much lower still, as Si₃N₄'s was at 100 K.", "at_300_k_w_per_m_k": 0.467, "along_x_y_and_z_at_300_k_w_per_m_k": [0.455, 0.482, 0.463], "by_temperature_w_per_m_k": {"100 K": 0.274, "150 K": 0.35, "200 K": 0.403, "250 K": 0.44, "300 K": 0.467, "400 K": 0.5, "500 K": 0.519, "600 K": 0.53}}, "dielectric_response": {"method": "Perturbation theory in r²SCAN+rVV10 by our DFT code, on a shifted 2×2×2 mesh, with the ions' part from the harmonic modes at Γ. One soft mode can dominate that part in a cell.", "known_error": "These weren't themselves checked against measurements. In 356 oxide cells both constants were a median 2% above those of a method in VASP, whose static constant erred by about 25% against measured oxides. That one was 1.6 to 1.8 times too high for five of nine films with much La or Zr, and only 0.4 to 0.6 of the four highest measured constants, those of Nb₂O₅, SrTa₂O₆, LaLuO₃ and a bismuth borate.", "electronic_dielectric_constant": 4.91, "static_dielectric_constant": 27.9, "mean_born_charges_e": {"Bi": 4.35, "O": -2.37, "Te": 4.12}}, "run_times": ["r²SCAN+rVV10 relaxation, perturbation theory with a field and Allen–Feldman sums in our DFT code (100 atoms): 821 s on 16 vCPUs (AMD EPYC)."]}